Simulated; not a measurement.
{"formula": "KTl2CrBr6", "space_group": "R-3", "property": "electric field gradients and quadrupole couplings", "method": {"name": "r²SCAN+U+rVV10 (U = 1 eV on Cr)", "program": "dft", "known_error": "In our tests on 74 crystals, none a known magnet or with a U, 83 quadrupole couplings lay typically 10% from the measured ones, but small ones can be far off, and in four salts with nearly degenerate d orbitals Fe's Mössbauer splittings were mostly 1.6 to 3 times too large."}, "notes": ["The gradients are for atoms at rest. Vzz is the tensor's principal value of largest size. A coupling is the size of eQVzz/h, for the isotope's tabulated quadrupole moment Q (Stone, IAEA, INDC(NDS)-0833, 2021).", "Spin–orbit coupling is left out, which can move the gradients at and beside Tl. In our tests it moved some heavy elements' by next to nothing, and Bi's in Bi₂Se₃ by over half.", "We haven't compared a gradient at Tl with measurement, so the known error doesn't cover it.", "The gradients are those of the magnetic state, whose order, uneven filling of the orbitals or slight distortion can give a site a gradient or an asymmetry that the structure's symmetry forbids. Where it makes a site's atoms differ, the largest is given. An NQR line leaves out the hyperfine field of that order, which would split it.", "The remaining notes are on the crystal's structure and ground state.", "In our tests on five chlorides and bromides, the gap in r²SCAN with a U was up to 1.5 eV too narrow.", "r²SCAN+U+rVV10 can choose the wrong magnetic order, or give one to a crystal that really has none."], "caution": "The crystal's structure or ground state is in some doubt; see the notes after the results.", "structure": {"cell": {"a": 8.085, "c": 16.987}, "sites": [["K", "3a", 0, 0, 0], ["Tl", "6c", 0, 0, 0.2594], ["Cr", "3b", 0, 0, 0.5], ["Br", "18f", 0.0475, 0.2752, 0.5852]], "relaxed_in": "r²SCAN+U+rVV10 (U = 1 eV on Cr)", "starting_structure": "a calculated one from the Alexandria database"}, "values": {"sites": {"K": {"Vzz_1e21_V_per_m2": 1.29, "asymmetry": 0.0, "isotope": "39K", "quadrupole_coupling_size_MHz": 1.88, "highest_NQR_line_MHz": 0.939}, "Tl": {"Vzz_1e21_V_per_m2": 2.16, "asymmetry": 0.0}, "Cr": {"Vzz_1e21_V_per_m2": -0.01, "asymmetry": 0.0, "isotope": "53Cr", "quadrupole_coupling_size_MHz": 0.036, "highest_NQR_line_MHz": 0.018}, "Br": {"Vzz_1e21_V_per_m2": 22.9, "asymmetry": 0.19, "Vzz_axis": "towards a neighbouring Cr", "isotope": "79Br", "quadrupole_coupling_size_MHz": 171, "highest_NQR_line_MHz": 86.1}}}, "ground_state": {"method": "r²SCAN+U+rVV10", "program": "dft", "energy_above_hull_meV_per_atom": 33, "magnetic_order": "ferromagnetic"}, "notes_on_the_results": {"notes": ["By Löwdin's projections, Br's p orbital along the axis of Vzz holds 1.70 electrons, and the two across it 1.87 each on average. These counts move charge from anions to cations, so they compare only between sites with like neighbours, and to about 0.03 electron. In our tests an imbalance of under 0.2 electron followed the gradient poorly.", "The remaining notes are on the crystal's structure and ground state.", "The crystal's relaxation moved far from the starting structure.", "The crystal's relaxation began in space group R3 with 10 atoms in the primitive cell, and ended within 0.03 Å of the higher symmetry of space group R-3.", "The spins lie 7.3 Å or more apart and hardly couple, so they would be paramagnetic at all but the lowest temperatures."]}, "run_times": {"this_property": ["r²SCAN+U+rVV10 single point with electric field gradients (10 atoms, 256 k-points, spin-polarised): 48 s on 16 vCPUs (Intel Xeon).", "r²SCAN+U+rVV10 single point (10 atoms, 256 k-points, spin-polarised): 50 s on 16 vCPUs (Intel Xeon).", "Together these used 26 vCPU-minutes."]}}